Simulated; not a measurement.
{"formula": "C17H14Cu2I2NP", "space_group": "P-1", "property": "Bader charges", "method": {"name": "r²SCAN+rVV10, with Bader's analysis of the density", "program": "our DFT code", "known_error": "In our tests on over 100 crystals, our DFT code's and VASP's mean charges of an element differed by 0.01 e in the median, and by about 0.3 e at most, in perchlorates, where our DFT code's match a calculation with all the electrons."}, "notes": ["Sites are numbered by element in the order of the structure's list, and are given only where an element's atoms differ by 0.05 e or more.", "A Bader charge is not an oxidation state: in a salt it's usually smaller, and in an alloy it also counts how the atoms share the space.", "Our own script averages the atoms' charges, and gives any maximum of the density on a bond between two like atoms of a non-metal or metalloid to those atoms.", "The values leave out spin–orbit coupling.", "The remaining notes are on the crystal's structure and ground state.", "r²SCAN binds monovalent Cu in halides too weakly against divalent Cu and the metal, by 0.3 to 0.5 eV for each Cu atom in our tests against measurement. So it makes the real CuCl, CuBr and CuI unstable, and halides with less Cu too stable.", "r²SCAN+rVV10 puts Cu's and Ag's filled d levels too high, so such a compound's gap is typically 0.6 to 1.1 eV too narrow, and can close."], "caution": "The crystal's structure or ground state is in some doubt; see the notes after the results.", "structure": {"cell": {"a": 8.186, "b": 8.052, "c": 13.883, "alpha": 78.38, "beta": 87.62, "gamma": 89.36}, "sites": [["N", "2i", 0.1846, 0.2663, 0.3863], ["H", "2i", 0.022, 0.7263, 0.5247], ["H", "2i", 0.0096, 0.0259, 0.0903], ["H", "2i", 0.0978, 0.4314, 0.6032], ["H", "2i", 0.1247, 0.2821, 0.9534], ["H", "2i", 0.2023, 0.2733, 0.7793], ["H", "2i", 0.0814, 0.7249, 0.2585], ["H", "2i", 0.1192, 0.2089, 0.1933], ["H", "2i", 0.1899, 0.818, 0.0271], ["H", "2i", 0.2381, 0.5049, 0.0304], ["H", "2i", 0.3843, 0.4901, 0.6823], ["H", "2i", 0.3224, 0.5747, 0.2008], ["H", "2i", 0.4133, 0.0382, 0.8152], ["H", "2i", 0.428, 0.719, 0.934], ["H", "2i", 0.4802, 0.7879, 0.0752], ["Cu", "2i", 0.2476, 0.0429, 0.4596], ["Cu", "2i", 0.4421, 0.9383, 0.5942], ["C", "2i", 0.0095, 0.509, 0.3701], ["C", "2i", 0.0512, 0.3452, 0.4144], ["C", "2i", 0.1376, 0.0148, 0.1083], ["C", "2i", 0.1082, 0.5949, 0.293], ["C", "2i", 0.206, 0.3771, 0.9108], ["C", "2i", 0.2491, 0.3722, 0.8133], ["C", "2i", 0.1995, 0.1182, 0.1672], ["C", "2i", 0.2381, 0.8974, 0.0737], ["C", "2i", 0.2695, 0.5026, 0.9539], ["C", "2i", 0.2431, 0.5119, 0.2611], ["C", "2i", 0.2783, 0.3481, 0.3093], ["C", "2i", 0.3528, 0.4939, 0.7586], ["C", "2i", 0.3762, 0.6231, 0.8998], ["C", "2i", 0.3623, 0.1015, 0.1939], ["C", "2i", 0.4183, 0.6198, 0.8018], ["C", "2i", 0.4004, 0.8801, 0.1005], ["C", "2i", 0.4615, 0.9793, 0.1616], ["P", "2i", 0.4506, 0.2227, 0.2762], ["I", "2i", 0.1409, 0.024, 0.6451], ["I", "2i", 0.3911, 0.7624, 0.4512]], "relaxed_in": "r²SCAN+rVV10", "starting_structure": "a measured one from the Crystallography Open Database"}, "values": {"mean_charges_e": {"N": -1.31, "H": 0.06, "Cu": 0.38, "C": -0.07, "P": 1.81, "I": -0.45}, "charges_of_unlike_sites_e": {"H1": 0.1, "H2": 0.04, "H3": 0.09, "H4": 0.05, "H5": 0.07, "H6": 0.09, "H7": 0.07, "H8": 0.04, "H9": 0.04, "H10": 0.07, "H11": 0.08, "H12": 0.07, "H13": 0.06, "H14": 0.06, "Cu1": 0.45, "Cu2": 0.32, "C1": -0.01, "C2": 0.52, "C3": -0.04, "C4": -0.02, "C5": -0.04, "C6": -0.04, "C7": -0.02, "C8": -0.05, "C9": -0.04, "C10": -0.02, "C11": -0.07, "C12": -0.03, "C13": -0.03, "C14": -0.64, "C15": -0.65, "C16": -0.04, "C17": -0.03, "I1": -0.51, "I2": -0.39}, "mean_basin_volumes_Å3": {"N": 12.9, "H": 6.7, "Cu": 14.3, "C": 11.5, "P": 11.0, "I": 46.7}}, "ground_state": {"method": "r²SCAN+rVV10", "program": "our DFT code", "energy_above_hull_meV_per_atom": 182, "magnetic_order": "none"}, "notes_on_the_results": {"notes": ["The basins leave out 3% of the cell, where the density is under 0.001 electrons per bohr³.", "The remaining notes are on the crystal's structure and ground state.", "The crystal's relaxation moved far from the starting structure.", "Its volume ends 6% smaller than in the measured structure from which it began. The calculation leaves out thermal and zero-point expansion."]}, "run_times": {"this_property": ["Our DFT code, r²SCAN+rVV10 single point with Bader charges (74 atoms, 50 k-points): 72 s on 16 vCPUs (AMD EPYC)."]}}